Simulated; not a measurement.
{"formula": "LaCuSnS3", "space_group": "P2_1/m", "property": "Mössbauer parameters", "of": {"nucleus": "119Sn"}, "method": {"name": "r²SCAN", "program": "dft", "known_error": "In our tests its isomer shifts missed 27 measured ones by 0.12 mm/s on average, and its splittings were typically a quarter off, and too large for tin(II)."}, "notes": ["The parameters are for atoms at rest. Velocities are for the γ ray of 23.87 keV. The splitting has the sign of eQVzz, for the excited level's tabulated quadrupole moment Q of −132 mb (Stone, IAEA, INDC(NDS)-0833, 2021).", "The isomer shift is against CaSnO₃ or SnO₂, from the density at the nucleus by a straight line that is fitted to the measured shifts of 27 sites. How well it ranks similar crystals hasn't been tested.", "Spin–orbit coupling is left out, which can move the gradients at and beside Sn. In our tests it moved some heavy elements' by next to nothing, and Bi's in Bi₂Se₃ by over half.", "The remaining notes are on the crystal's structure and ground state.", "r²SCAN puts Cu's and Ag's filled d levels too high, so such a compound's gap is typically 0.6 to 1.1 eV too narrow, and can close."], "caution": "The crystal's structure or ground state is in some doubt; see the notes after the results.", "structure": {"cell": {"a": 8.456, "b": 4.013, "c": 8.583, "beta": 99.42}, "sites": [["La", "2e", 0.1612, 0.25, 0.1914], ["Cu", "2e", 0.5839, 0.25, 0.5761], ["Sn", "2e", 0.6672, 0.25, 0.2013], ["S", "2e", 0.0912, 0.25, 0.8424], ["S", "2e", 0.3029, 0.25, 0.5063], ["S", "2e", 0.608, 0.25, 0.8624]], "relaxed_in": "r²SCAN", "starting_structure": "a calculated one from the Open Quantum Materials Database"}, "values": {"sites": {"Sn": {"isomer_shift_mm_per_s": 4.02, "quadrupole_splitting_mm_per_s": 0.24, "Vzz_1e21_V_per_m2": -2.84, "asymmetry": 0.25, "Vzz_axis": "along c (towards a neighbouring S)"}}}, "ground_state": {"method": "r²SCAN", "program": "dft", "energy_above_hull_meV_per_atom": 130, "magnetic_order": "none"}, "notes_on_the_results": {"notes": ["By Löwdin's projections, Sn's valence shell holds 1.92 s and 1.51 p electrons, of which the p orbital along the axis of Vzz holds 0.52 electrons, and the two across it 0.49 each on average. These counts move charge from anions to cations, so they compare only between sites with like neighbours, and to about 0.03 electron. In our tests an imbalance of under 0.2 electron followed the gradient poorly. In a few test crystals an s electron was worth about +3.6 mm/s of shift, and a p electron −0.4.", "The remaining notes are on the crystal's structure and ground state.", "The crystal's relaxation moved far from the starting structure."]}, "run_times": {"this_property": ["r²SCAN single point with electric field gradients (12 atoms, 150 k-points): 15 s on 4 vCPUs (AMD EPYC).", "r²SCAN single point (12 atoms, 150 k-points): 69 s on 4 vCPUs (Intel Xeon).", "Together these used 5.6 vCPU-minutes."]}}